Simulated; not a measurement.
{"formula": "Si3N4", "space_group": "Fd-3m", "property": "relaxed structure and ground state", "method": {"name": "vdW-DF-cx", "program": "VASP 6.6.1", "in_general": "The crystal is relaxed with density functional theory in VASP, a plane-wave PAW code, using vdW-DF-cx, a nonlocal van der Waals functional, with spin. DFT starts from a learned potential's guess (PET-MAD or PET-OMat) where that lies near the starting structure, and from the starting structure too where the guess goes far. A few collinear magnetic orders are tried wherever a moment survives, and the relaxation keeps the starting symmetry unless such an order lowers it. All this is at 0 K, for perfectly ordered crystals, without zero-point energy, spin–orbit coupling or a Hubbard U. VASP gives the energies, forces and stresses, and our own optimiser moves the atoms and the cell, with the stress corrected for the finite cutoff."}, "structure": {"origin_choice": 2, "cell": {"a": 7.764}, "sites": [["Si", "8a", 0.125, 0.125, 0.125], ["Si", "16d", 0.5, 0.5, 0.5], ["N", "32e", 0.2574, 0.2574, 0.2574]], "relaxed_in": "vdW-DF-cx", "starting_structure": "a calculated one from the Open Quantum Materials Database", "before_relaxation": {"space_group": "Fd-3m", "origin_choice": 2, "cell": {"a": 7.747}, "sites": [["Si", "8a", 0.125, 0.125, 0.125], ["Si", "16d", 0.5, 0.5, 0.5], ["N", "32e", 0.2574, 0.2574, 0.2574]]}}, "values": {"volume_Å3_per_atom": 8.36, "density_g_per_cm3": 3.98, "formation_energy_eV_per_atom": -1.149, "band_gap_eV": 3.35, "least_direct_gap_eV": 3.39, "magnetic_order": "none"}, "notes_on_the_results": {"notes": ["Relaxed Si₃N₄: space group Fd-3m, 14 atoms in the primitive cell, 8.36 Å³ per atom, 3.98 g/cm³", "Neighbours: Si1 has 4 N at 1.78 Å [SiN₄ tetrahedron]. Si2 has 6 N at 1.89 Å [SiN₆ octahedron, angles 86 to 94°]. N has 4 Si (1 at 1.78 and 3 at 1.89 Å). The shortest Si–Si distance is 2.75 Å.", "Formation energy: −1.149 eV per atom, from Si (space group Fd-3m) and N₂ molecules.", "Magnetism: no moments survive from a start with parallel spins.", "Band gap (vdW-DF-cx): 3.35 eV, indirect, from a point near k = (0.33, 0.33, 0) to Γ. The least direct gap is 3.39 eV, at Γ. Here k is in the reciprocal axes of the conventional cell."]}, "run_times": {"this_calculation": ["VASP, vdW-DF-cx single point, 2 runs (14 atoms): 20 s (4×4×4 k-mesh, spin-polarised, light settings) and 32 s (6×6×6 k-mesh) on 16 vCPUs.", "The learned potential PET-OMat, finite-difference Hessian to precondition DFT's relaxation (14 atoms): 10 s on 4 vCPUs (AMD EPYC).", "VASP, vdW-DF-cx relaxation (14 atoms, 4×4×4 k-mesh, 3 steps): 62 s on 16 vCPUs (Intel Xeon).", "VASP, vdW-DF-cx single point with band energies (14 atoms, 5×5×5 k-mesh, bands at 44 k-points): 50 s on 16 vCPUs (Intel Xeon).", "Together these used 44 vCPU-minutes."]}}